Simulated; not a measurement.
{"formula": "Cs2NiRh2Se4", "space_group": "Fmmm", "property": "relaxed structure and formation energy", "method": {"name": "r²SCAN+rVV10", "program": "dft"}, "notes": ["A learned potential took the relaxation's first steps, and DFT finished it. No distortion of lower symmetry was looked for, except any that an order of spins or orbitals brings, so the crystal may be unstable against one.", "The hull is built from a list of measured and predicted phases of these elements, in the same method. Most of those were relaxed by a learned potential and then loosely by DFT, which in a few left the potential's cell as it was.", "In our tests the cohesive energies of 22 transition metals missed by 0.4 eV per atom on average, and a compound carries its elements' errors in proportion.", "Our list of phases has no other structure of this formula, so none was compared.", "Its gap is called direct or indirect in the zone of the magnetic cell, which is twice as large as the crystal's primitive cell and folds its bands.", "Without a U, the gap in r²SCAN+rVV10 of a compound with moments on an open d shell can be several times too narrow.", "The calculation leaves out spin–orbit coupling, which is strong on Rh, and can change or remove the moments, and with them the order and any gap.", "r²SCAN+rVV10 can choose the wrong magnetic order, or give one to a crystal that really has none."], "values": {"formation_energy_eV_per_atom": -0.744, "energy_above_hull_meV_per_atom": 17, "cohesive_energy_eV_per_atom": 3.96, "band_gap_eV": 0.37, "gap_is_direct": false, "least_direct_gap_eV": 0.39, "density_g_per_cm3": 5.76, "volume_Å3_per_atom": 27.1, "magnetic_order": "antiferromagnetic", "kind_of_order_is_decided_in_this_method": true, "net_moment_μB_per_formula_unit": 0.0, "dimensions_of_bonding": 3, "is_polar": false, "nearest_neighbours_Å": {"Ni–Se": 2.33, "Rh–Se": 2.44, "Cs–Se": 3.63}, "neighbours": {"Cs": "8 Se (4 at 3.63, 2 at 3.67 and 2 at 3.82 Å)", "Ni": "4 Se at 2.33 Å and 4 Rh at 3.07 Å [NiSe₄ square]", "Rh": "4 Se at 2.44 Å, 2 Ni at 3.07 Å and 2 Rh at 3.14 Å [RhSe₄ square, angles 82 to 98°]", "Se": "1 Ni at 2.33 Å, 2 Rh at 2.44 Å and 4 Cs (2 at 3.63, 1 at 3.67 and 1 at 3.82 Å)"}, "shortest_distances_of_other_pairs_Å": {"Cs–Rh": 3.85, "Cs–Ni": 3.9}, "lowest_mixture_of_other_formulas": [{"formula": "CsRhSe2", "space_group": "R-3m", "share_of_atoms": 0.593, "formation_energy_eV_per_atom": -0.844, "structure_is_from": "Alexandria"}, {"formula": "Cs2Ni3Se4", "space_group": "Fmmm", "share_of_atoms": 0.333, "formation_energy_eV_per_atom": -0.782, "structure_is_from": "the Materials Project"}, {"formula": "Rh", "share_of_atoms": 0.074}], "energy_above_that_mixture_meV_per_atom": 17}, "structure": {"cell": {"a": 6.275, "b": 10.574, "c": 14.701}, "sites": [["Cs", "8i", 0, 0, 0.3424], ["Ni", "4a", 0, 0, 0], ["Rh", "8e", 0.25, 0.25, 0], ["Se", "16m", 0, 0.1595, 0.1096]], "relaxed_in": "r²SCAN+rVV10", "before_relaxation": {"source": "a calculated one from the Open Quantum Materials Database", "space_group": "Fmmm", "cell": {"a": 6.228, "b": 10.881, "c": 15.246}, "sites": [["Cs", "8i", 0, 0, 0.3442], ["Ni", "4a", 0, 0, 0], ["Rh", "8e", 0.25, 0.25, 0], ["Se", "16m", 0, 0.1564, 0.1061]]}}, "notes_on_the_results": {"notes": ["Through its 4 Se, Ni shares edges with 4 Rh. Through its 4 Se, Rh shares edges with 2 Ni and 2 Rh. That count leaves out Cs.", "The formation energy is relative to bcc Cs, ferromagnetic fcc Ni, fcc Rh and trigonal Se."], "on_the_method": {"known_error": "On compounds with a large volume per atom in our tests, it missed measured formation enthalpies by 0.06 eV per atom and volumes by 1.7% on average. Its competing phases and elements may have used any of our builds. Put on one zero, their energies agreed within 0.13 meV per atom in nine of ten, but about one magnetic run in fifty ended in another state."}}, "run_times": {"relaxation_and_ground_state": ["The learned potential PET-OMat, first guess at the structure, which DFT may not use (9 atoms): 8 s on 4 vCPUs (AMD EPYC).", "r²SCAN+rVV10 single point, 6 runs (9 atoms): from 12 s (45 k-points, spin-polarised) to 24 s (84 k-points, spin-polarised, light settings) on 4 vCPUs (Intel Xeon), summing to 1.8 min.", "r²SCAN+rVV10 single point, 12 runs (spin-polarised): from 10 s (18 atoms, 42 k-points, light settings) to 38 s (36 atoms, 24 k-points, light settings) on 16 vCPUs (Intel Xeon), summing to 4.2 min.", "r²SCAN+rVV10 relaxation (9 atoms, 81 k-points, spin-polarised, 6 steps): 18 s on 16 vCPUs (Intel Xeon).", "r²SCAN+rVV10 single point with band energies, 3 runs (18 atoms, 96 k-points, spin-polarised): from 34 s (bands at 15 k-points) to 80 s (bands at 71 k-points) on 16 vCPUs (Intel Xeon), summing to 2.8 min.", "Together these used 2.1 vCPU-hours."]}}